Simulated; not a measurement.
{"formula": "BaGe(PO4)2", "space_group": "C2/m", "property": "Raman spectrum", "method": {"name": "harmonic modes at Γ, from force constants, Born charges and Raman tensors by perturbation theory in r²SCAN, with Placzek's formula for a powder's areas at 532 nm and 300 K, off resonance", "program": "The DFT code, with our own scripts for the modes, their symmetries and their areas", "known_error": "In our tests on 40 insulators, half of 110 measured Raman lines were met within 1.4%, and nine in ten within 7%; the line of largest area was the one that is measured strongest in 8 of 10 crystals (whose spectra we took from memory), and no efficiency was set against a measured one."}, "notes": ["Strongest means of largest area. Widths aren't calculated, and a narrow line may stand taller.", "Only a few kinds of bond are examined in naming a mode's motion, so it may also stretch others.", "The remaining notes are on the crystal's structure and ground state.", "The gap in r²SCAN is typically 20 to 30% too narrow, by our tests."], "values": {"lines_allowed_by_symmetry": 15, "strongest_line_cm-1": 388, "strongest_line_percent_of_area": 43, "strongest_line_efficiency_1e-9_per_cm_per_sr": 76, "total_efficiency_1e-9_per_cm_per_sr": 180, "lines": [{"frequency_cm-1": 119, "symmetry": "Bg", "area_percent_of_strongest": "<1", "kinetic_energy_and_motion": "O 100%; turns PO₄ groups"}, {"frequency_cm-1": 193, "symmetry": "Ag", "area_percent_of_strongest": 6, "kinetic_energy_and_motion": "O 74%, P 26%; shifts PO₄ groups"}, {"frequency_cm-1": 209, "symmetry": "Bg", "area_percent_of_strongest": 10, "kinetic_energy_and_motion": "O 75%, P 25%; shifts PO₄ groups"}, {"frequency_cm-1": 230, "symmetry": "Ag", "area_percent_of_strongest": 13, "kinetic_energy_and_motion": "O 77%, P 23%; shifts PO₄ groups"}, {"frequency_cm-1": 290, "symmetry": "Bg", "area_percent_of_strongest": "<1", "kinetic_energy_and_motion": "O 98%; turns PO₄ groups"}, {"frequency_cm-1": 388, "symmetry": "Ag", "area_percent_of_strongest": 100, "kinetic_energy_and_motion": "O 79%, P 21%"}, {"frequency_cm-1": 448, "symmetry": "Ag", "area_percent_of_strongest": 21, "kinetic_energy_and_motion": "O 100%; bends PO₄ groups"}, {"frequency_cm-1": 500, "symmetry": "Bg", "area_percent_of_strongest": 3, "kinetic_energy_and_motion": "O 100%; bends PO₄ groups"}, {"frequency_cm-1": 542, "symmetry": "Ag", "area_percent_of_strongest": 15, "kinetic_energy_and_motion": "O 69%, P 31%; bends PO₄ groups"}, {"frequency_cm-1": 567, "symmetry": "Bg", "area_percent_of_strongest": "<1", "kinetic_energy_and_motion": "O 65%, P 35%; bends PO₄ groups"}, {"frequency_cm-1": 665, "symmetry": "Ag", "area_percent_of_strongest": 3, "kinetic_energy_and_motion": "O 81%, P 19%; bends PO₄ groups"}, {"frequency_cm-1": 931, "symmetry": "Bg", "area_percent_of_strongest": 6, "kinetic_energy_and_motion": "O 62%, P 38%; stretches P–O antisymmetrically"}, {"frequency_cm-1": 990, "symmetry": "Ag", "area_percent_of_strongest": 6, "kinetic_energy_and_motion": "O 72%, P 28%; stretches P–O antisymmetrically"}, {"frequency_cm-1": 1047, "symmetry": "Ag", "area_percent_of_strongest": 20, "kinetic_energy_and_motion": "O 89%; stretches P–O"}, {"frequency_cm-1": 1193, "symmetry": "Ag", "area_percent_of_strongest": 26, "kinetic_energy_and_motion": "O 58%, P 42%; stretches P–O antisymmetrically"}], "optical_modes_by_where_symmetry_allows_them": {"Raman": "9Ag + 6Bg", "infrared": "7Au + 11Bu"}, "mean_electronic_permittivity": 2.82}, "structure": {"cell": {"a": 7.978, "b": 5.091, "c": 7.735, "beta": 95.07}, "sites": [["Ba", "2a", 0, 0, 0], ["Ge", "2c", 0, 0, 0.5], ["P", "4i", 0.3694, 0, 0.696], ["O", "4i", 0.2291, 0, 0.5493], ["O", "4i", 0.3174, 0, 0.8794], ["O", "8j", 0.0189, 0.253, 0.3244]], "relaxed_in": "r²SCAN", "starting_structure": "a measured one from the Crystallography Open Database"}, "ground_state": {"method": "r²SCAN", "program": "dft", "energy_above_hull_meV_per_atom": 0, "magnetic_order": "none"}, "notes_on_the_results": {"notes": ["In the vibration at 388 cm⁻¹, with the largest move of an atom taken as 0.1 Å, the first-order changes of length include 0.00 to +0.02 Å for P–O (1.51 to 1.56 Å long, and changing most at 1.52), +0.05 to +0.06 Å for Ge–O (1.83 to 1.89 Å long) and −0.09 to +0.03 Å for Ba–O (2.77 to 3.04 Å long, and changing most at 2.77).", "For the three strongest lines, the sites with at least 15% of the kinetic energy are: O3 (51%), P (21%) and O2 (19%) in the Ag line at 388 cm⁻¹; P (42%), O2 (31%) and O1 (19%) in the Ag line at 1193 cm⁻¹; O3 (52%) and O1 (38%) in the Ag line at 448 cm⁻¹. An element's sites are numbered in the structure's order.", "A separate calculation of its harmonic spectrum, by frozen waves, found no imaginary mode at its own wavevectors."]}, "run_times": {"this_property": ["r²SCAN DFPT Γ-point phonons, permittivity and Born charges with their ground state (12 atoms, 64 k-points, further k-points of its own for the field's response): 19 s on 16 vCPUs (AMD EPYC).", "r²SCAN DFPT Raman tensors and χ⁽²⁾ with their ground state (12 atoms, 32 k-points, 75-point k-mesh for the density and further k-points of its own for the field's response): 37 s on 16 vCPUs (AMD EPYC).", "Together these used 15 vCPU-minutes."]}}